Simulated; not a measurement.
{"formula": "SrBr2·H2O", "space_group": "Pnma", "property": "band gap under pressure", "method": {"name": "r²SCAN, from cells of slightly less and more volume with the shape and atoms relaxed, at 0 K", "program": "dft", "known_error": "In our tests of r²SCAN on nine mostly stiff crystals without moments, the gap's dE/d ln V was on average 1.0 eV from the measured one and its dE/dP 7 meV per GPa, though a soft crystal's error per GPa can be many times that."}, "notes": ["The remaining notes are on the crystal's structure and ground state.", "The gap in r²SCAN is typically 20 to 30% too narrow, by our tests."], "structure": {"cell": {"a": 11.464, "b": 4.31, "c": 9.227}, "sites": [["Sr", "4c", 0.19, 0.25, 0.1141], ["O", "4c", 0.1745, 0.25, 0.6127], ["H", "4c", 0.1188, 0.25, 0.6922], ["H", "4c", 0.126, 0.25, 0.5264], ["Br", "4c", 0.3847, 0.25, 0.848], ["Br", "4c", 0.3985, 0.25, 0.3848]], "relaxed_in": "r²SCAN", "starting_structure": "a calculated one from the Materials Project"}, "values": {"gap_slope_with_pressure_meV_per_GPa": 140, "gap_slope_with_log_volume_eV": -4.03, "least_direct_gap_slope_with_log_volume_eV": -4.03, "hydrostatic_bulk_modulus_GPa": 28.8}, "ground_state": {"method": "r²SCAN", "program": "dft", "energy_above_hull_meV_per_atom": 0, "band_gap_eV": 5.03, "magnetic_order": "none"}, "notes_on_the_results": {"notes": ["With 2% less and more volume (steps of 0.02 in ln V), and the shape and atoms relaxed, the pressure changes by +0.61 and −0.54 GPa, which is a bulk modulus of 28.8 GPa. Each 1% of volume changes a by 0.42%, b by 0.23% and c by 0.35%.", "The r²SCAN gap changes by +81 meV when squeezed and by −80 meV when stretched, so dE/d ln V is −4.03 eV and dE/dP is 139.8 meV per GPa.", "The gap stays direct, so the least direct gap has nearly the same slope."]}, "run_times": {"this_property": ["r²SCAN relaxation in a fixed cell, 8 runs (24 atoms, 80 k-points): from 12 s (2 steps) to 26 s (6 steps) on 16 vCPUs (AMD EPYC), summing to 2.5 min.", "r²SCAN single point with band energies, 3 runs (24 atoms, 24 k-points, bands at 24 k-points): 8 to 11 s each on 16 vCPUs, summing to 29 s.", "Together these used 47 vCPU-minutes."]}}